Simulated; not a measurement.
{"title": "The residual resistivity of Ni2Si (δ phase) with Cl on sites of Si, 6.2 for each 100 of all its sites, which is 19% of its Si sites", "composition, at.%": {"Si": 27.1, "Ni": 66.7, "Cl": 6.2}, "the perfect crystal": "Ni2Si (δ phase), Pnma (62)", "series": ["The residual resistivity of Ni2Si (δ phase) with Cl on sites of Si", "The residual resistivity of Ni2Si (δ phase) with defects, about 6 for each 100 of all the crystal's sites", "The residual resistivity of silicides with Cl on sites of Si, about 6 for each 100 of all the crystal's sites"], "method": "The Kubo–Greenwood formula, summed by our own script on the levels and velocities of plane-wave PAW DFT in VASP 6.6.1, in r²SCAN, PBEsol and LDA, all on structures that PBEsol relaxed at 400 eV on 2×2×2 k-points. Each method has one self-consistent run on each cell, on 8 other inequivalent k-points, at 400 eV, with a Gaussian smearing of 0.1 eV and the PBE PAW datasets Si, Cl and Ni. These cells have no spin, since PBEsol, begun with parallel moments, had kept none over 0.15 μB by the end of its relaxation, though its iterations can lose weak ones. A periodic cell conducts perfectly by itself, so each one's conductivity, as a mean over directions, was summed with an added scattering rate η of 0.1 to 0.5 eV (a Lorentzian's half width), and fitted to 1/(ρ + aη) + cη. The result is the cells' mean ρ, and the extrapolation is our own. The atoms are at rest, so it leaves out phonons, as well as grain boundaries, surfaces, spin–orbit coupling and localisation beyond the cell.", "structures found by": "Three supercells of different shapes each had 64 Si and 128 Ni sites. In each, 12 random Si atoms were replaced by Cl. Each cell was shaken and relaxed on the learned potential PET-MAD, and PBEsol then relaxed its atoms and its cell. The disorder is frozen in, and wasn't annealed. We didn't calculate whether the crystal would hold so much, or would hold it in this form, so a real film may instead have other defects, clusters or a second phase.", "our tests": "We compared about 680 of our results with about 3 defects for each 100 sites, in PBEsol, with the dilute limit by another method and program, which they needn't match exactly. In hosts with ample carriers, about 530 defects with no spin gave a median of 0.99 times that limit, with four fifths between 0.78 and 1.22 times, and all between 0.3 and 2.5. Another 70 weak scatterers, whose limit is under 5 µΩ·cm, gave 0.8 to 2.3 times, and 34 that were run with spin 0.2 to 1.9. In semimetals and other hosts with few carriers, 46 gave 0.1 to 3.3 times. That leaves out the cases that we call unresolved and ten whose guests lay in another place, and no larger amount was compared. The functionals share these errors, so their spread is no bound on them.", "lab check": "This method narrowly passed its lab check on crystals. r²SCAN (or PBEsol, for three with moments) was off by a factor of 1.32 on average, where our limit for passing is 1.35, against the measured residual resistivities of 21 crystals with 2 to 26% of vacancies or solutes. It gave 0.6 to 1.3 times the measured value, but 3.5 times for one nitride whose perfect crystal is unstable. It put in the right order all ten pairs that differ only in amount, and whose measured values differ by over 20%. None had interstitials or exchanged atoms, and none was of NiAl, TiN, Ru, Mo, Rh or Ir.", "doubts": ["Some of these results are doubtful; see the notes after them."], "results": {"r²SCAN": {"the residual resistivity, in µΩ·cm": 134, "the same from each cell alone, µΩ·cm": [126, 138, 139], "the same from η of 0.2 to 0.6 eV, µΩ·cm": 135, "the same for the perfect crystal, which should give zero, µΩ·cm": 4.4, "states at the Fermi level, per eV and atom": 0.47, "the perfect crystal's states there": 0.46}, "PBEsol": {"the residual resistivity, in µΩ·cm": 132, "the same from each cell alone, µΩ·cm": [124, 135, 136], "the same from η of 0.2 to 0.6 eV, µΩ·cm": 132, "the same for the perfect crystal, which should give zero, µΩ·cm": 4.8, "states at the Fermi level, per eV and atom": 0.5, "the perfect crystal's states there": 0.49}, "LDA": {"the residual resistivity, in µΩ·cm": 130, "the same from each cell alone, µΩ·cm": [122, 133, 134], "the same from η of 0.2 to 0.6 eV, µΩ·cm": 130, "the same for the perfect crystal, which should give zero, µΩ·cm": 4.8, "states at the Fermi level, per eV and atom": 0.49, "the perfect crystal's states there": 0.49}}, "the methods' range, as % of their mean": 3, "the resistivity over the number of defects for each 100 of all the sites, µΩ·cm": {"r²SCAN": 21, "PBEsol": 21, "LDA": 21}, "each element's rough share of the states at the Fermi level within the atoms' spheres, in r²SCAN, %": {"Si": 5, "Ni": 92, "Cl": 3}, "the relaxed cells, in PBEsol": {"density, g/cm³": 7.34, "the perfect crystal's density, g/cm³": 7.61, "swelling over the perfect crystal with as many sites, % by volume (unsure by 0.5 points or more)": 4.7, "the largest principal strain of any cell against the perfect crystal, at equal volumes, % (unsure by up to 2 points)": 3.0, "rms move of the atoms from their sites, Å": 0.26, "shortest and typical distance from an atom of the first element to the nearest of the second, Å": {"Cl–Cl": [2.76, 3.06], "Cl–Si": [2.96, 3.2], "Cl–Ni": [2.14, 2.23], "Si–Si": [2.84, 3.1], "Si–Ni": [2.2, 2.26], "Ni–Ni": [2.36, 2.5]}}, "the first cell": {"vectors, Å": [[-10.015, -3.658, -7.11], [-10.052, 3.843, 7.066], [-0.117, 11.178, -7.049]], "atoms, Å": [["Si", -10.88, 0.89, 0.91], ["Si", -3.95, 10.33, -7.79], ["Si", -11.46, 2.93, 4.37], ["Si", -3.91, 2.83, -0.75], ["Si", -13.48, 4.78, 2.75], ["Si", -1.61, 2.88, -2.73], ["Si", -11.07, 8.39, -6.22], ["Si", -13.76, 8.41, -4.5], ["Si", -11.52, 10.31, -2.74], ["Si", -16.05, 4.87, 0.78], ["Si", -8.98, 2.83, -0.76], ["Si", -8.68, 0.99, -4.37], ["Si", -6.38, 2.83, -2.71], ["Si", -9.2, 14.05, -0.76], ["Si", -8.58, 12.24, -4.24], ["Si", -6.07, 4.86, -6.39], ["Si", -8.57, 4.65, -4.29], ["Si", -6.68, 6.57, -2.72], ["Si", -5.99, 4.7, 0.83], ["Si", -19.03, 2.98, -0.85], ["Si", -8.85, 4.78, 2.69], ["Si", -16.26, 2.98, -2.74], ["Si", -6.25, 8.46, -6.24], ["Si", -9.03, 10.32, -0.78], ["Si", -8.62, 8.45, -4.31], ["Si", -6.59, 10.33, -2.72], ["Si", -16.15, 4.78, -6.32], ["Si", -8.66, 8.43, 2.74], ["Si", -16.76, 6.65, -2.75], ["Si", -16.38, 8.43, -6.34], ["Si", -9.1, 6.55, -7.9], ["Si", -18.67, 8.52, -4.34], ["Si", -6.72, 6.52, -9.89], ["Si", -10.98, -2.72, -6.26], ["Si", -13.85, 10.26, -7.98], ["Si", -3.79, 12.11, -4.34], ["Si", -11.38, -0.91, -2.78], ["Si", -11.4, 8.61, 0.87], ["Si", -4.22, 6.58, -0.79], ["Si", -11.5, 2.89, -9.85], ["Si", -13.41, 1.03, -4.32], ["Si", -11.61, 2.93, -2.81], ["Si", -1.17, 8.37, -6.23], ["Si", -14.0, 6.61, -7.97], ["Si", -3.76, 8.44, -4.33], ["Si", -11.5, 6.57, -9.84], ["Si", -11.23, 4.73, -6.3], ["Si", -14.28, 6.84, -0.94], ["Si", -13.73, 4.86, -4.42], ["Si", -9.11, 10.25, -7.86], ["Si", -8.54, 8.48, -11.46], ["Si", -6.42, -0.81, -2.72], ["Cl", -14.09, 12.3, -4.56], ["Cl", -11.42, 4.8, 0.26], ["Cl", -14.12, 10.78, -1.39], ["Cl", -6.16, 1.0, 0.78], ["Cl", -16.4, -0.53, -2.69], ["Cl", -9.02, 6.52, -0.39], ["Cl", -9.02, 2.84, -7.54], ["Cl", -3.83, 4.71, -4.4], ["Cl", -11.18, 1.1, -6.59], ["Cl", -13.75, 2.82, -0.29], ["Cl", -11.19, 6.59, -2.4], ["Cl", -16.1, 0.98, 0.3], ["Ni", -10.35, 12.15, -1.4], ["Ni", -14.8, 3.2, 1.66], ["Ni", -12.71, 12.38, -1.92], ["Ni", -12.24, 2.73, 2.24], ["Ni", -10.86, 12.15, -3.87], ["Ni", -4.09, -0.88, -3.01], ["Ni", -13.07, 0.77, 0.4], ["Ni", -1.66, 10.27, -7.41], ["Ni", -10.24, 4.75, 5.6], ["Ni", -4.96, 2.97, -5.56], ["Ni", -2.68, 0.95, -1.96], ["Ni", -12.43, 6.73, 2.13], ["Ni", -11.08, 4.81, 3.15], ["Ni", -4.08, 2.76, -3.03], ["Ni", -13.73, 5.08, 0.37], ["Ni", -1.58, 2.74, -0.4], ["Ni", -10.46, 8.71, -1.36], ["Ni", -14.87, 10.01, -5.92], ["Ni", -13.0, 8.56, -2.29], ["Ni", -12.31, 10.16, -4.97], ["Ni", -10.89, 8.34, -3.93], ["Ni", -14.56, 10.26, -3.47], ["Ni", -13.26, 8.4, -6.75], ["Ni", -11.93, 10.42, -0.41], ["Ni", -5.18, 0.97, -1.49], ["Ni", -9.83, 3.02, -5.44], ["Ni", -7.7, 1.01, -2.13], ["Ni", -7.34, 2.76, -4.91], ["Ni", -5.76, 1.04, -3.93], ["Ni", -9.25, 2.78, -3.08], ["Ni", -8.23, 0.94, -6.64], ["Ni", -6.68, 2.82, -0.4], ["Ni", -15.27, 8.44, -8.43], ["Ni", -9.73, 2.79, 1.57], ["Ni", -7.89, 12.11, -1.94], ["Ni", -7.32, 3.11, 2.16], ["Ni", -6.07, 12.23, -3.81], ["Ni", -9.24, 2.92, 4.01], ["Ni", -8.46, 0.93, 0.42], ["Ni", -16.96, 10.24, -7.52], ["Ni", -5.28, 4.63, -1.46], ["Ni", -9.89, 6.52, -5.63], ["Ni", -7.73, 4.54, -2.07], ["Ni", -7.42, 6.6, -5.08], ["Ni", -6.11, 4.76, -3.98], ["Ni", -9.06, 6.53, -3.19], ["Ni", -8.36, 4.77, -6.6], ["Ni", -6.65, 6.55, -0.39], ["Ni", -14.92, 1.29, -1.59], ["Ni", -9.94, 6.79, 1.6], ["Ni", -17.85, 1.34, -2.31], ["Ni", -7.35, 6.53, 2.27], ["Ni", -15.67, 1.14, -4.0], ["Ni", -9.42, 6.62, 3.97], ["Ni", -8.24, 4.67, 0.48], ["Ni", -16.77, 2.99, -0.49], ["Ni", -5.34, 8.45, -1.49], ["Ni", -9.85, 10.22, -5.51], ["Ni", -7.83, 8.51, -2.05], ["Ni", -7.42, 10.28, -4.93], ["Ni", -6.04, 8.44, -3.93], ["Ni", -9.24, 10.31, -3.07], ["Ni", -8.53, 8.4, -6.63], ["Ni", -6.76, 10.25, -0.46], ["Ni", -15.41, 4.93, -1.58], ["Ni", -9.97, 10.32, 1.43], ["Ni", -17.82, 4.62, -2.2], ["Ni", -17.48, 6.63, -5.13], ["Ni", -16.01, 4.85, -4.05], ["Ni", -9.19, 2.81, -10.27], ["Ni", -8.41, 8.48, 0.46], ["Ni", -6.69, 2.91, -7.46], ["Ni", -15.54, 8.57, -1.65], ["Ni", -9.9, 6.58, -12.65], ["Ni", -7.91, 4.74, -9.16], ["Ni", -17.48, 10.34, -5.07], ["Ni", -16.13, 8.44, -4.09], ["Ni", -9.22, 6.61, -10.22], ["Ni", -18.65, 8.53, -6.62], ["Ni", -6.86, 6.66, -7.57], ["Ni", -10.33, 8.4, -8.57], ["Ni", -4.69, 2.91, 1.52], ["Ni", -12.8, 8.42, -9.27], ["Ni", -12.27, -0.99, -4.94], ["Ni", -10.83, 8.43, -11.04], ["Ni", -14.11, -0.85, -3.15], ["Ni", -3.23, 0.97, 0.48], ["Ni", -11.58, 10.24, -7.47], ["Ni", -10.33, 0.91, -8.71], ["Ni", -4.98, 6.73, -5.53], ["Ni", -2.83, 4.75, -2.0], ["Ni", -2.38, 6.68, -4.97], ["Ni", -10.94, 8.57, 3.09], ["Ni", -4.37, 6.59, -3.06], ["Ni", -13.74, 8.72, 0.28], ["Ni", -11.97, 2.98, -7.61], ["Ni", -10.14, 0.88, -1.55], ["Ni", -14.91, 2.99, -5.57], ["Ni", -12.57, 0.9, -2.09], ["Ni", -12.39, 3.03, -5.06], ["Ni", -10.95, 1.03, -3.98], ["Ni", -14.01, 2.97, -3.18], ["Ni", -13.55, 1.14, -6.66], ["Ni", -11.35, 2.63, -0.42], ["Ni", -10.4, 4.77, -8.6], ["Ni", -4.86, 10.21, -5.58], ["Ni", -12.87, 4.76, -9.26], ["Ni", -2.38, 10.28, -4.9], ["Ni", -10.87, 4.73, -11.07], ["Ni", -4.34, 10.29, -3.1], ["Ni", -3.44, 8.44, -6.58], ["Ni", -11.73, 6.58, -7.55], ["Ni", -10.27, 4.47, -1.67], ["Ni", -14.92, 6.68, -5.76], ["Ni", -12.89, 5.01, -2.3], ["Ni", -12.43, 6.6, -5.14], ["Ni", -10.93, 4.81, -4.03], ["Ni", -14.49, 6.7, -3.23], ["Ni", -13.53, 4.78, -6.72], ["Ni", -12.12, 6.92, -0.37], ["Ni", -5.42, 8.68, -8.43], ["Ni", -9.69, -0.94, -5.6], ["Ni", -7.87, 8.47, -9.1], ["Ni", -7.27, -0.7, -4.95], ["Ni", -6.18, 8.46, -10.91], ["Ni", -9.11, -0.88, -3.12], ["Ni", -18.41, 1.07, 0.32], ["Ni", -6.89, 10.33, -7.47]]}, "notes_on_the_results": {"doubts": ["In the relaxation up to 11 of a cell's atoms on sites moved by over 0.6 Å, so many of its defects may have changed their form, and the name says only how they began."]}, "run_times": ["relaxations with the learned potential PET-MAD, and not DFT, 4 runs (192 atoms): 82 to 111 s each on 4 vCPUs (AMD EPYC).", "PBEsol test for moments, in VASP, 4 runs (192 atoms): 1,002 to 1,838 s each on 32 vCPUs (AMD EPYC, Intel Xeon).", "PBEsol relaxation, in VASP, 9 runs (192 atoms): 701 to 5,843 s each on 32 vCPUs (AMD EPYC, Intel Xeon).", "r²SCAN single point with optical matrix elements, in VASP, 6 runs (192 atoms): 2,034 to 4,558 s each on 32 vCPUs (AMD EPYC, Intel Xeon).", "PBEsol single point with optical matrix elements, in VASP, 6 runs (192 atoms): 1,201 to 3,362 s each on 32 vCPUs (AMD EPYC).", "LDA single point with optical matrix elements, in VASP, 6 runs (192 atoms): 1,294 to 2,960 s each on 32 vCPUs (AMD EPYC, Intel Xeon)."]}